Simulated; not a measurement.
{"formula": "ReAlGe", "space_group": "I4mm", "property": "effective masses", "method": {"name": "r²SCAN without spin–orbit coupling or phonons, as the bare bands' conductivity masses, averaged over each edge's carriers at 300 K", "program": "The DFT code and BoltzTraP2 26.3.1"}, "notes": ["A carrier's mass is the harmonic mean over directions.", "The distance to the next band is the least at one k-point, among the states within 0.1 eV of the edge.", "Spin–orbit coupling on its heavy atoms can change the masses markedly.", "Coordinates of k are in the reciprocal axes of the conventional cell.", "The remaining notes are on the crystal's structure and ground state.", "In an intermetallic compound, boride, carbide or silicide of a transition metal, the gap in r²SCAN can be too wide as well as too narrow.", "With spin–orbit coupling a gap in r²SCAN is usually too narrow, so it needn't be nearer the real one than the gap without."], "caution": "Some of these results are doubtful; see the notes after them.", "structure": {"cell": {"a": 3.24, "c": 8.127}, "sites": [["Re", "2a", 0, 0, 0], ["Al", "2a", 0, 0, 0.3321], ["Ge", "2a", 0, 0, 0.6585]], "relaxed_in": "r²SCAN", "starting_structure": "a calculated one from the Materials Project"}, "values": {"electron_mass_mₑ": 0.39, "electron_masses_by_direction_mₑ": {"in the ab plane": 0.49, "along c": 0.27}, "electron_density_of_states_mass_mₑ": 0.99, "effective_density_of_conduction_states_at_300_K_per_cm3": 2.5e+19, "conduction_bottom_at": "near k = (0.17, 0, 1)", "distance_to_the_next_conduction_band_eV": 1.38, "hole_mass_mₑ": 0.36, "hole_masses_by_direction_mₑ": {"in the ab plane": 0.24, "along c": 41}, "hole_density_of_states_mass_mₑ": 1.1, "effective_density_of_valence_states_at_300_K_per_cm3": 2.8e+19, "valence_top_at": "zone-boundary point k = (0, 0, 1)", "distance_to_the_next_valence_band_eV": 0.98}, "ground_state": {"method": "r²SCAN", "program": "dft", "energy_above_hull_meV_per_atom": 0, "magnetic_order": "none"}, "notes_on_the_results": {"notes": ["The gap of these bands, 0.25 eV, is well under HSE06's with spin–orbit coupling, 0.43, so a light band's mass is probably too light."], "on_the_method": {"known_error": "These bands' gap is far from HSE06's, which our tests don't cover, and a light band's mass can then be off by a factor of two or more."}}, "run_times": {"this_property": ["r²SCAN single point with band energies, 7 runs (3 atoms, 512 k-points): from 4 s (bands at 1 k-point) to 9 s (bands at 320 k-points) on 4 vCPUs (AMD EPYC), summing to 49 s.", "BoltzTraP2, band interpolation and Boltzmann transport (3 atoms, 2 bands, 526 irreducible k-points): 41 s on 4 vCPUs (Intel Xeon).", "Together these used 6.0 vCPU-minutes."]}}